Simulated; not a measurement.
{"formula": "Pd8Sn2Bi", "space_group": "Immm", "property": "Bader charges", "method": {"name": "r²SCAN, with Bader's analysis of the density", "program": "our DFT code", "known_error": "In our tests on over 100 crystals, our DFT code's and VASP's mean charges of an element differed by 0.01 e in the median, and by about 0.3 e at most, in perchlorates, where our DFT code's match a calculation with all the electrons."}, "notes": ["A Bader charge is not an oxidation state: in a salt it's usually smaller, and in an alloy it also counts how the atoms share the space.", "Our own script averages the atoms' charges, and gives any maximum of the density on a bond between two like atoms of a non-metal or metalloid to those atoms.", "Electrons between the atoms, as in an electride, count as an atom's unless the density has a maximum there.", "The values leave out spin–orbit coupling."], "values": {"mean_charges_e": {"Pd": -0.28, "Sn": 0.81, "Bi": 0.61}, "mean_basin_volumes_Å3": {"Pd": 17.3, "Sn": 16.1, "Bi": 19.0}}, "structure": {"cell": {"a": 4.096, "b": 7.494, "c": 12.37}, "sites": [["Pd", "4g", 0, 0.2944, 0], ["Pd", "4i", 0, 0, 0.1572], ["Pd", "8l", 0, 0.2334, 0.3348], ["Sn", "4j", 0.5, 0, 0.3229], ["Bi", "2b", 0, 0.5, 0.5]], "relaxed_in": "r²SCAN", "starting_structure": "a calculated one from the Alexandria database"}, "ground_state": {"method": "r²SCAN", "program": "our DFT code", "energy_above_hull_meV_per_atom": 48, "magnetic_order": "none"}, "run_times": {"this_property": ["Our DFT code, r²SCAN single point with Bader charges (11 atoms, 480 k-points): 51 s on 4 vCPUs (Intel Xeon)."]}}